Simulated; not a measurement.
{"formula": "Rb4Np3PuO12", "space_group": "C2/m", "property": "relaxed structure and formation energy", "method": {"name": "r²SCAN+U (U = 1 eV on Np and 1 eV on Pu)", "program": "dft", "known_error": "On 18 oxides and halides of Np and Pu in our tests, each left out of the fit of its elements' energies, it missed measured formation enthalpies by 0.04 eV per atom on average, but, partly against estimated enthalpies, it put some halides 0.05 to 0.27 too low."}, "notes": ["A learned potential took the relaxation's first steps, and DFT finished it. No distortion of lower symmetry was looked for, except any that an order of spins or orbitals brings, so the crystal may be unstable against one.", "The values with spin–orbit coupling rest on a further run, with no atom moved and the spins started along c. All the others leave it out.", "The hull is built from a list of measured and predicted phases of these elements, in the same method. Most of those were relaxed by a learned potential and then loosely by DFT, which in a few left the potential's cell as it was.", "The energies of the metals with a U, and of O₂, F₂ and Cl₂, each have a shift that is fitted to measured formation enthalpies.", "The density takes Pu's mass number as 244.", "A label such as Rb1 counts that element's sites, in the structure's order.", "The formation energy is relative to bcc Rb, Np's fitted energy, Pu's fitted energy and O₂'s fitted energy.", "Our list of phases has no other structure of this formula, so none was compared.", "The moments on neptunium and plutonium are the spins alone, without the orbital moment, which opposes the spin and is usually as large or larger. The real moments on neptunium and plutonium, and their order, may be quite different, or they may vanish.", "Neptunium and plutonium have no stable isotopes, so this crystal is radioactive.", "The formation energy isn't corrected for spin–orbit coupling.", "In our tests on NpO₂ and PuO₂, the gap in r²SCAN+U was 0.9 to 1.4 eV too narrow (against the measured gaps in McCleskey et al., J. Appl. Phys. 113, 013515, 2013).", "r²SCAN+U can choose the wrong magnetic order, or give one to a crystal that really has none.", "With a U, an order of the f orbitals can distort a crystal far more than it really does."], "caution": "Some of these results are doubtful; see the notes after them.", "values": {"formation_energy_eV_per_atom": -2.9, "energy_above_hull_meV_per_atom": 50, "band_gap_eV": 1.3, "density_g_per_cm3": 7.61, "volume_Å3_per_atom": 16.24, "magnetic_order": "antiferromagnetic", "kind_of_order_is_decided_in_this_method": false, "net_moment_μB_per_formula_unit": 0.0, "band_gap_with_spin_orbit_eV": 1.3, "dimensions_of_bonding": 3, "is_polar": false, "nearest_neighbours_Å": {"Np–O": 2.03, "Pu–O": 2.15, "Rb–O": 3.03}, "neighbours": {"Rb1, Rb2 and Rb3": "12 O at 3.03 to 3.09 Å [RbO₁₂ cuboctahedron]", "Np1": "6 O (4 at 2.04 and 2 at 2.17 Å) [NpO₆ octahedron]", "Np2": "6 O (2 at 2.03, 2 at 2.16 and 2 at 2.30 Å) [NpO₆ octahedron, uneven bonds]", "Pu": "6 O (2 at 2.15 and 4 at 2.30 Å) [PuO₆ octahedron]", "O1": "2 Np at 2.16 Å (179° apart) and 4 Rb (1 at 3.04, 2 at 3.07 and 1 at 3.08 Å)", "O2 and O4": "1 Pu at 2.15 to 2.30 Å, 1 Np at 2.03 to 2.17 Å and 4 Rb at 3.03 to 3.09 Å", "O3": "2 Np at 2.04 and 2.30 Å (180° apart) and 4 Rb (3 at 3.06 and 1 at 3.07 Å)"}, "shortest_distances_of_other_pairs_Å": {"Rb–Np": 3.74, "Rb–Pu": 3.74}, "lowest_mixture_of_other_formulas": [{"formula": "Rb2NpO4", "space_group": "I4/mmm", "share_of_atoms": 0.7, "formation_energy_eV_per_atom": -2.655, "structure_is_from": "the Materials Project"}, {"formula": "NpPu3O8", "space_group": "Cmmm", "share_of_atoms": 0.164, "formation_energy_eV_per_atom": -3.626, "structure_is_by_analogy": true}, {"formula": "Np4PuO10", "space_group": "I4/m", "share_of_atoms": 0.136, "formation_energy_eV_per_atom": -3.652, "structure_is_by_analogy": true}], "energy_above_that_mixture_meV_per_atom": 50}, "structure": {"cell": {"a": 8.645, "b": 12.226, "c": 7.501, "beta": 124.99}, "sites": [["Rb", "2a", 0, 0, 0], ["Rb", "2b", 0, 0.5, 0], ["Rb", "4f", 0.25, 0.25, 0.5], ["Np", "2c", 0, 0, 0.5], ["Np", "4e", 0.25, 0.25, 0], ["Pu", "2d", 0, 0.5, 0.5], ["O", "4g", 0, 0.2516, 0], ["O", "4i", 0.2509, 0, 0.4995], ["O", "8j", 0.1168, 0.1179, 0.7343], ["O", "8j", 0.1332, 0.3688, 0.7684]], "relaxed_in": "r²SCAN+U (U = 1 eV on Np and 1 eV on Pu)", "before_relaxation": {"source": "a calculated one from the Alexandria database", "space_group": "Im-3m", "cell": {"a": 8.667}, "sites": [["Rb", "8c", 0.25, 0.25, 0.25], ["Np", "6b", 0, 0.5, 0.5], ["Pu", "2a", 0, 0, 0], ["O", "12d", 0.25, 0, 0.5], ["O", "12e", 0.2596, 0, 0]]}}, "notes_on_the_results": {"notes": ["The crystal's structure is within 0.1 Å of space group I4/mmm.", "The crystal's relaxation began in space group Im-3m with 20 atoms in the primitive cell, and didn't keep that symmetry.", "Through its 6 O, each Np shares corners with 4 Np (Np–O–Np 179 to 180°) and 2 Pu. Through its 6 O, Pu shares corners with 6 Np. That count leaves out Rb.", "The magnetic order is undecided, since the lowest states are too close to rank with confidence.", "The gap depends on the order: in r²SCAN+U and on the same k-points, another state, with a net moment of 9.0 μB per formula unit, has a gap that is 0.22 eV narrower.", "Occupations of the f shells' natural orbitals, out of 1 for each spin, with U = 1 eV on Np and 1 eV on Pu: Np2, majority 0.99 × 2, 0.37, 0.26, 0.15, 0.10, 0.08 and minority 0.23, 0.17, 0.13, 0.10, 0.08, 0.05, 0.00; Np1, majority 1.00, 0.39 × 2, 0.31, 0.16, 0.14, 0.13 and minority 0.28 × 2, 0.21, 0.14, 0.12 × 2, 0.00; Pu, majority 0.99 × 2, 0.98 × 2, 0.18, 0.16, 0.14 and minority 0.14, 0.10 × 2, 0.04 × 2, 0.03, 0.00. These 5f orbitals are found without spin–orbit coupling, which would mix them, so the real states are combinations of them.", "The electrons with a U may settle in several states, and this is the lowest that a search found in this cell. The orbitals with a U have less symmetry than the starting structure, and the atoms were free to follow.", "Whether the band gap is direct is left open, since the calculated cell, of 40 atoms, is nearly 8 copies of a smaller one, whose bands it folds together."]}, "run_times": {"relaxation_and_ground_state": ["The learned potential PET-OMat, first guess at the structure, which DFT may not use (20 atoms): 9 s on 4 vCPUs (Intel Xeon).", "r²SCAN+U single point, 11 runs (20 atoms, spin-polarised): from 28 s (3×3×3 k-mesh) to 2.5 min (24 k-points, light settings) on 4 vCPUs (Intel Xeon), summing to 22 min.", "r²SCAN+U single point, 21 runs (spin-polarised): from 22 s (20 atoms, 3×3×3 k-mesh) to 8.2 min (80 atoms, 8 k-points, light settings) on 16 vCPUs, summing to 50 min.", "r²SCAN+U search for the lowest filling of the orbitals, 3 runs (spin-polarised, light settings): from 2.6 min (40 atoms, 4 k-points) to 14 min (20 atoms, 2×2×2 k-mesh) on 4 vCPUs (Intel Xeon), summing to 22 min.", "r²SCAN+U relaxation, 6 runs (spin-polarised): from 3.1 min (20 atoms, 3×3×3 k-mesh, 9 steps) to 9.7 min (20 atoms, 4×4×4 k-mesh, 12 steps) on 16 vCPUs (Intel Xeon), summing to 38 min.", "r²SCAN+U relaxation (20 atoms, 60 k-points, spin-polarised, 19 steps): 18 min on 32 vCPUs (AMD EPYC).", "r²SCAN+U relaxation, with its SCF unconverged (20 atoms, 60 k-points, spin-polarised, 5 steps): 9.8 min on 16 vCPUs (Intel Xeon).", "r²SCAN+U single point with band energies, 4 runs (40 atoms, spin-polarised): from 71 s (12 k-points, bands at 10 k-points) to 2.8 min (54 k-points, bands at 48 k-points) on 16 vCPUs, summing to 8.2 min.", "r²SCAN+U+SOC single point with band energies (40 atoms, 12 k-points, bands at 10 k-points): 18 min on 16 vCPUs (Intel Xeon).", "Together these used 46 vCPU-hours."]}}